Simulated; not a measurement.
{"series": "Ions by the loss of X from Si(OEt)X, in the gas", "what_changes": "the ligand X", "about": "These values are gathered from the members' own records, and the series may have further members that aren't given here. A pair of members is compared in the methods that have both. The methods disagree on it if two put it in opposite orders, each by more than any stated margin, and it's otherwise too close to tell if one is within that margin. Signs are counted likewise. A percentage is null where the mean size is within the margin. Agreement between methods doesn't show that they're right.", "quantities": [{"quantity": "the threshold at 0 K of dissociative attachment, with the electron on what is lost, in eV", "methods_and_checks": ["A threshold is the least energy that an electron has to bring for the parts at rest, with no barrier or resonance calculated, and a negative one means that the step gives out energy. Single points in PySCF, in a triple-zeta basis with diffuse functions (quadruple zeta for CCSD(T)), on ωB97X-D3(BJ) structures, with a shared spin–orbit shift and, unless the value is vertical, zero-point energy. A member may never have been made. Each ion has the lowest form that any start reached. Other isomers weren't searched for, and may lie lower. Thresholds of attachment aren't checked against measurements."], "members": [{"member": "e⁻ + SiH(OEt) → Si(OEt) + H⁻ (X = H)", "ωB97M-V": 2.46, "PBE0-D3(BJ)": 2.43, "r²SCAN-D4": 2.35, "B2GP-PLYP-D3(BJ)": 2.57, "CCSD(T)": 2.46}, {"member": "e⁻ + SiMe(OEt) → Si(OEt) + CH3⁻ (X = Me)", "ωB97M-V": 3.16, "PBE0-D3(BJ)": 3.13, "r²SCAN-D4": 3.04, "B2GP-PLYP-D3(BJ)": 3.1, "CCSD(T)": 3.08}, {"member": "e⁻ + SiF(OEt) → Si(OEt) + F⁻ (X = F)", "ωB97M-V": 3.24, "PBE0-D3(BJ)": 3.07, "r²SCAN-D4": 3.11, "B2GP-PLYP-D3(BJ)": 3.09, "CCSD(T)": 3.17}, {"member": "e⁻ + SiCl(OEt) → Si(OEt) + Cl⁻ (X = Cl)", "ωB97M-V": 1.17, "PBE0-D3(BJ)": 1.08, "r²SCAN-D4": 1.05, "B2GP-PLYP-D3(BJ)": 1.08, "CCSD(T)": 1.1}, {"member": "e⁻ + Si(NMe2)(OEt) → Si(OEt) + NMe2⁻ (X = NMe2, dimethylamido)", "ωB97M-V": 3.53, "PBE0-D3(BJ)": 3.41, "r²SCAN-D4": 3.32, "B2GP-PLYP-D3(BJ)": 3.48, "CCSD(T)": 3.5}, {"member": "e⁻ + Si(OH)(OEt) → Si(OEt) + OH⁻ (X = OH, hydroxo)", "ωB97M-V": 3.67, "PBE0-D3(BJ)": 3.55, "r²SCAN-D4": 3.55, "B2GP-PLYP-D3(BJ)": 3.53, "CCSD(T)": 3.55}, {"member": "e⁻ + Si(OMe)(OEt) → Si(OEt) + OCH3⁻ (X = OMe, methoxo)", "ωB97M-V": 3.32, "PBE0-D3(BJ)": 3.13, "r²SCAN-D4": 3.12, "B2GP-PLYP-D3(BJ)": 3.24, "CCSD(T)": 3.27}, {"member": "e⁻ + Si(OEt)2 → Si(OEt) + OEt⁻ (X = OEt, ethoxo)", "ωB97M-V": 3.22, "PBE0-D3(BJ)": 3.04, "r²SCAN-D4": 2.99, "B2GP-PLYP-D3(BJ)": 3.14, "CCSD(T)": 3.16}], "agreement": {"margin": 0.05, "all methods": {"on_each_member's_sign": {"agree": 8, "disagree": 0}, "on_each_pair's_order": {"agree": 22, "disagree": 2, "too_close_to_tell": 4}}, "PBE0-D3(BJ) against ωB97M-V": {"on_each_member's_sign": {"agree": 8, "disagree": 0}, "on_each_pair's_order": {"agree": 24, "disagree": 2, "too_close_to_tell": 2}, "mean_difference": -0.116, "mean_absolute_difference_as_percent_of_the_mean_size": 3.9, "mean_absolute_difference_in_changes_between_members_as_percent_of_their_mean_size": 9.0}, "r²SCAN-D4 against ωB97M-V": {"on_each_member's_sign": {"agree": 8, "disagree": 0}, "on_each_pair's_order": {"agree": 25, "disagree": 0, "too_close_to_tell": 3}, "mean_difference": -0.155, "mean_absolute_difference_as_percent_of_the_mean_size": 5.2, "mean_absolute_difference_in_changes_between_members_as_percent_of_their_mean_size": 6.6}, "B2GP-PLYP-D3(BJ) against ωB97M-V": {"on_each_member's_sign": {"agree": 8, "disagree": 0}, "on_each_pair's_order": {"agree": 24, "disagree": 0, "too_close_to_tell": 4}, "mean_difference": -0.0675, "mean_absolute_difference_as_percent_of_the_mean_size": 3.2, "mean_absolute_difference_in_changes_between_members_as_percent_of_their_mean_size": 10.1}, "CCSD(T) against ωB97M-V": {"on_each_member's_sign": {"agree": 8, "disagree": 0}, "on_each_pair's_order": {"agree": 26, "disagree": 0, "too_close_to_tell": 2}, "mean_difference": -0.06, "mean_absolute_difference_as_percent_of_the_mean_size": 2.0, "mean_absolute_difference_in_changes_between_members_as_percent_of_their_mean_size": 5.0}}}, {"quantity": "the threshold at 0 K of dissociative ionisation, in eV", "methods_and_checks": ["A threshold is the least energy that an electron has to bring for the parts at rest, with no barrier or resonance calculated, and a negative one means that the step gives out energy. Single points in PySCF, in a triple-zeta basis with diffuse functions (quadruple zeta for CCSD(T)), on ωB97X-D3(BJ) structures, with a shared spin–orbit shift and, unless the value is vertical, zero-point energy. A member may never have been made. Each ion has the lowest form that any start reached. Other isomers weren't searched for, and may lie lower. The check that follows covers only the members that are marked as within it. On 16 measured thresholds of dissociative ionisation (of halomethanes, three hydrides and three carbonyls), ωB97M-V is off by a mean of 0.25 eV (2.1%), which passes the limit of 3% that was set beforehand, as do its trends."], "members": [{"member": "e⁻ + SiH(OEt) → Si(OEt)⁺ + H + 2 e⁻ (X = H)", "ωB97M-V": 9.13, "PBE0-D3(BJ)": 9.24, "r²SCAN-D4": 9.27, "B2GP-PLYP-D3(BJ)": 9.11, "CCSD(T)": 9.27}, {"member": "e⁻ + SiMe(OEt) → Si(OEt)⁺ + CH3 + 2 e⁻ (X = Me)", "ωB97M-V": 9.13, "PBE0-D3(BJ)": 9.28, "r²SCAN-D4": 9.15, "B2GP-PLYP-D3(BJ)": 9.08, "CCSD(T)": 9.23}, {"member": "e⁻ + SiF(OEt) → Si(OEt)⁺ + F + 2 e⁻ (X = F)", "ωB97M-V": 12.49, "PBE0-D3(BJ)": 12.51, "r²SCAN-D4": 12.64, "B2GP-PLYP-D3(BJ)": 12.48, "CCSD(T)": 12.6}, {"member": "e⁻ + SiCl(OEt) → Si(OEt)⁺ + Cl + 2 e⁻ (X = Cl)", "ωB97M-V": 10.67, "PBE0-D3(BJ)": 10.83, "r²SCAN-D4": 10.87, "B2GP-PLYP-D3(BJ)": 10.62, "CCSD(T)": 10.71}, {"member": "e⁻ + Si(NMe2)(OEt) → Si(OEt)⁺ + NMe2 + 2 e⁻ (X = NMe2, dimethylamido)", "ωB97M-V": 9.91, "PBE0-D3(BJ)": 10.03, "r²SCAN-D4": 9.96, "B2GP-PLYP-D3(BJ)": 9.98, "CCSD(T)": 10.1}, {"member": "e⁻ + Si(OH)(OEt) → Si(OEt)⁺ + OH + 2 e⁻ (X = OH, hydroxo)", "ωB97M-V": 11.29, "PBE0-D3(BJ)": 11.35, "r²SCAN-D4": 11.4, "B2GP-PLYP-D3(BJ)": 11.3, "CCSD(T)": 11.42}, {"member": "e⁻ + Si(OMe)(OEt) → Si(OEt)⁺ + OCH3 + 2 e⁻ (X = OMe, methoxo)", "ωB97M-V": 10.7, "PBE0-D3(BJ)": 10.74, "r²SCAN-D4": 10.75, "B2GP-PLYP-D3(BJ)": 10.78, "CCSD(T)": 10.9}, {"member": "e⁻ + Si(OEt)2 → Si(OEt)⁺ + OEt + 2 e⁻ (X = OEt, ethoxo)", "note": "OEt keeps 1 imaginary mode, of up to 64i cm⁻¹, which pushing the atoms that way didn't remove.", "ωB97M-V": 10.68, "PBE0-D3(BJ)": 10.72, "r²SCAN-D4": 10.73, "B2GP-PLYP-D3(BJ)": 10.78, "CCSD(T)": 10.91}], "agreement": {"margin": 0.05, "all methods": {"on_each_member's_sign": {"agree": 8, "disagree": 0}, "on_each_pair's_order": {"agree": 24, "disagree": 2, "too_close_to_tell": 2}}, "PBE0-D3(BJ) against ωB97M-V": {"on_each_member's_sign": {"agree": 8, "disagree": 0}, "on_each_pair's_order": {"agree": 24, "disagree": 0, "too_close_to_tell": 4}, "mean_difference": 0.0875, "mean_absolute_difference_as_percent_of_the_mean_size": 0.8, "mean_absolute_difference_in_changes_between_members_as_percent_of_their_mean_size": 5.0}, "r²SCAN-D4 against ωB97M-V": {"on_each_member's_sign": {"agree": 8, "disagree": 0}, "on_each_pair's_order": {"agree": 24, "disagree": 0, "too_close_to_tell": 4}, "mean_difference": 0.0963, "mean_absolute_difference_as_percent_of_the_mean_size": 0.9, "mean_absolute_difference_in_changes_between_members_as_percent_of_their_mean_size": 5.7}, "B2GP-PLYP-D3(BJ) against ωB97M-V": {"on_each_member's_sign": {"agree": 8, "disagree": 0}, "on_each_pair's_order": {"agree": 24, "disagree": 0, "too_close_to_tell": 4}, "mean_difference": 0.0162, "mean_absolute_difference_as_percent_of_the_mean_size": 0.5, "mean_absolute_difference_in_changes_between_members_as_percent_of_their_mean_size": 5.4}, "CCSD(T) against ωB97M-V": {"on_each_member's_sign": {"agree": 8, "disagree": 0}, "on_each_pair's_order": {"agree": 24, "disagree": 0, "too_close_to_tell": 4}, "mean_difference": 0.143, "mean_absolute_difference_as_percent_of_the_mean_size": 1.4, "mean_absolute_difference_in_changes_between_members_as_percent_of_their_mean_size": 5.7}}}, {"quantity": "the threshold at 0 K of dissociative attachment, with the electron on what remains, in eV", "methods_and_checks": ["A threshold is the least energy that an electron has to bring for the parts at rest, with no barrier or resonance calculated, and a negative one means that the step gives out energy. Single points in PySCF, in a triple-zeta basis with diffuse functions (quadruple zeta for CCSD(T)), on ωB97X-D3(BJ) structures, with a shared spin–orbit shift and, unless the value is vertical, zero-point energy. A member may never have been made. Each ion has the lowest form that any start reached. Other isomers weren't searched for, and may lie lower. Thresholds of attachment aren't checked against measurements."], "members": [{"member": "e⁻ + SiH(OEt) → Si(OEt)⁻ + H (X = H)", "ωB97M-V": 2.87, "PBE0-D3(BJ)": 2.47, "r²SCAN-D4": 2.41, "B2GP-PLYP-D3(BJ)": 2.71, "CCSD(T)": 2.74}, {"member": "e⁻ + SiMe(OEt) → Si(OEt)⁻ + CH3 (X = Me)", "ωB97M-V": 2.87, "PBE0-D3(BJ)": 2.51, "r²SCAN-D4": 2.29, "B2GP-PLYP-D3(BJ)": 2.68, "CCSD(T)": 2.69}, {"member": "e⁻ + SiF(OEt) → Si(OEt)⁻ + F (X = F)", "ωB97M-V": 6.23, "PBE0-D3(BJ)": 5.74, "r²SCAN-D4": 5.78, "B2GP-PLYP-D3(BJ)": 6.08, "CCSD(T)": 6.07}, {"member": "e⁻ + SiCl(OEt) → Si(OEt)⁻ + Cl (X = Cl)", "ωB97M-V": 4.41, "PBE0-D3(BJ)": 4.05, "r²SCAN-D4": 4.01, "B2GP-PLYP-D3(BJ)": 4.23, "CCSD(T)": 4.18}, {"member": "e⁻ + Si(NMe2)(OEt) → Si(OEt)⁻ + NMe2 (X = NMe2, dimethylamido)", "ωB97M-V": 3.65, "PBE0-D3(BJ)": 3.26, "r²SCAN-D4": 3.1, "B2GP-PLYP-D3(BJ)": 3.58, "CCSD(T)": 3.57}, {"member": "e⁻ + Si(OH)(OEt) → Si(OEt)⁻ + OH (X = OH, hydroxo)", "ωB97M-V": 5.03, "PBE0-D3(BJ)": 4.58, "r²SCAN-D4": 4.54, "B2GP-PLYP-D3(BJ)": 4.91, "CCSD(T)": 4.89}, {"member": "e⁻ + Si(OMe)(OEt) → Si(OEt)⁻ + OCH3 (X = OMe, methoxo)", "ωB97M-V": 4.44, "PBE0-D3(BJ)": 3.96, "r²SCAN-D4": 3.89, "B2GP-PLYP-D3(BJ)": 4.38, "CCSD(T)": 4.37}, {"member": "e⁻ + Si(OEt)2 → Si(OEt)⁻ + OEt (X = OEt, ethoxo)", "note": "OEt keeps 1 imaginary mode, of up to 64i cm⁻¹, which pushing the atoms that way didn't remove.", "ωB97M-V": 4.42, "PBE0-D3(BJ)": 3.95, "r²SCAN-D4": 3.87, "B2GP-PLYP-D3(BJ)": 4.38, "CCSD(T)": 4.37}], "agreement": {"margin": 0.05, "all methods": {"on_each_member's_sign": {"agree": 8, "disagree": 0}, "on_each_pair's_order": {"agree": 24, "disagree": 2, "too_close_to_tell": 2}}, "PBE0-D3(BJ) against ωB97M-V": {"on_each_member's_sign": {"agree": 8, "disagree": 0}, "on_each_pair's_order": {"agree": 24, "disagree": 0, "too_close_to_tell": 4}, "mean_difference": -0.425, "mean_absolute_difference_as_percent_of_the_mean_size": 10.0, "mean_absolute_difference_in_changes_between_members_as_percent_of_their_mean_size": 4.9}, "r²SCAN-D4 against ωB97M-V": {"on_each_member's_sign": {"agree": 8, "disagree": 0}, "on_each_pair's_order": {"agree": 24, "disagree": 0, "too_close_to_tell": 4}, "mean_difference": -0.504, "mean_absolute_difference_as_percent_of_the_mean_size": 11.9, "mean_absolute_difference_in_changes_between_members_as_percent_of_their_mean_size": 5.7}, "B2GP-PLYP-D3(BJ) against ωB97M-V": {"on_each_member's_sign": {"agree": 8, "disagree": 0}, "on_each_pair's_order": {"agree": 24, "disagree": 0, "too_close_to_tell": 4}, "mean_difference": -0.121, "mean_absolute_difference_as_percent_of_the_mean_size": 2.9, "mean_absolute_difference_in_changes_between_members_as_percent_of_their_mean_size": 5.3}, "CCSD(T) against ωB97M-V": {"on_each_member's_sign": {"agree": 8, "disagree": 0}, "on_each_pair's_order": {"agree": 24, "disagree": 0, "too_close_to_tell": 4}, "mean_difference": -0.13, "mean_absolute_difference_as_percent_of_the_mean_size": 3.1, "mean_absolute_difference_in_changes_between_members_as_percent_of_their_mean_size": 5.6}}}]}